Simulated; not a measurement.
{"formula": "K2TmPuO6", "space_group": "Fm-3m", "property": "band gap", "method": {"name": "HSE06, without phonons or spin–orbit coupling", "program": "our DFT code", "known_error": "We have no test on such magnets, and in our tests on four magnetic dioxides of actinides HSE06 missed the measured gap by 0.3 eV on average."}, "notes": ["Whether the gap is direct is judged in the zone of the magnetic cell, which is twice as large as the crystal's primitive cell and folds its bands.", "Real 4f levels can lie within the gap, and absorb light below it.", "Spin–orbit coupling, which is left out, splits a partly filled f shell, and may change this gap markedly.", "The remaining notes are on the crystal's structure and ground state.", "Tm is calculated as trivalent, with its 4f electrons held in the core, so their moment and levels are left out. Its PAW file is pslibrary's, regenerated with an added f projector that was set by agreement with VASP.", "Tm's empty 4f level may really lie below the conduction band, and narrow the gap.", "A partly filled 5f shell has several states in r²SCAN, and a calculation can end in one that is up to 0.1 eV per atom above the lowest, with another gap and another ranking of the magnetic orders.", "r²SCAN puts the filled 5f levels of plutonium too high and the empty ones too low, so the real gap may be much wider than r²SCAN's, as it was by 1.5 to 2 eV in our tests of three dioxides.", "The ground state's values with spin–orbit coupling are our DFT code's without it, plus the changes that VASP finds in r²SCAN, since our DFT code can't add it with our PAW files that hold 4f electrons in the core.", "r²SCAN can choose the wrong magnetic order, or give one to a crystal that really has none."], "caution": "The crystal's structure or ground state is in some doubt; see the notes after the results.", "values": {"band_gap_eV": 3.11, "gap_type": "indirect, but nearly direct", "least_direct_gap_eV": 3.14, "band_gap_with_spin_orbit_eV": null}, "structure": {"cell": {"a": 8.409}, "sites": [["K", "8c", 0.25, 0.25, 0.25], ["Tm", "4a", 0, 0, 0], ["Pu", "4b", 0.5, 0.5, 0.5], ["O", "24e", 0.2619, 0, 0]], "relaxed_in": "r²SCAN", "starting_structure": "a calculated one from the Alexandria database"}, "ground_state": {"method": "r²SCAN", "program": "our DFT code", "energy_above_hull_meV_per_atom": 0, "band_gap_eV": 2.08, "band_gap_with_spin_orbit_eV": 1.59, "magnetic_order_without_4f_moments": "antiferromagnetic"}, "notes_on_the_results": {"notes": ["HSE06 with spin–orbit coupling isn't set up here for magnets. The change that the coupling makes in VASP's r²SCAN would leave a gap of 2.62 eV, but what it does to this partly filled shell there needn't hold in HSE06.", "The remaining notes are on the crystal's structure and ground state.", "The ground state's moments on plutonium are the spins alone, without the orbital moments that spin–orbit coupling brings. The real moments on plutonium, and their order, may be quite different, or they may vanish.", "The ground state's band edges weren't searched for again with spin–orbit coupling, so its gap with that may be too wide."]}, "run_times": {"this_property": ["Our DFT code, HSE06 single point with band energies, 2 runs (20 atoms, 36 k-points, bands at 5 k-points, spin-polarised): 6.3 to 8.1 min each on 16 vCPUs (Intel Xeon).", "Our DFT code, PBEsol+U single point, 2 runs (20 atoms, 16 k-points, spin-polarised): 14 to 15 s each on 4 vCPUs (Intel Xeon).", "Our DFT code, PBEsol+U search for the lowest filling of the orbitals (20 atoms, 16 k-points, spin-polarised, light settings): 50 s on 4 vCPUs (Intel Xeon).", "Together these used 3.9 vCPU-hours."]}}